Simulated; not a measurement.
{"formula": "CaMg(AsO4)F", "space_group": "C2/c", "property": "Raman spectrum", "method": {"name": "harmonic modes at Γ, from force constants, Born charges and Raman tensors by perturbation theory in r²SCAN, with Placzek's formula for a powder's areas at 532 nm and 300 K, off resonance", "program": "The DFT code, with our own scripts for the modes, their symmetries and their areas", "known_error": "In our tests on 40 insulators, half of 110 measured Raman lines were met within 1.4%, and nine in ten within 7%; the line of largest area was the one that is measured strongest in 8 of 10 crystals (whose spectra we took from memory), and no efficiency was set against a measured one."}, "notes": ["Strongest means of largest area. Widths aren't calculated, and a narrow line may stand taller.", "Only a few kinds of bond are examined in naming a mode's motion, so it may also stretch others.", "The remaining notes are on the crystal's structure and ground state.", "The gap in r²SCAN is typically 20 to 30% too narrow, by our tests."], "values": {"lines_allowed_by_symmetry": 21, "strongest_line_cm-1": 844, "strongest_line_percent_of_area": 40, "strongest_line_efficiency_1e-9_per_cm_per_sr": 97, "total_efficiency_1e-9_per_cm_per_sr": 240, "lines": [{"frequency_cm-1": 54, "symmetry": "Bg", "area_percent_of_strongest": 5, "kinetic_energy_and_motion": "Ca 61%, O 31%"}, {"frequency_cm-1": 118, "symmetry": "Bg", "area_percent_of_strongest": "<1", "kinetic_energy_and_motion": "As 37%, F 26%, O 22%; shifts AsO₄ groups"}, {"frequency_cm-1": 120, "symmetry": "Ag", "area_percent_of_strongest": 6, "kinetic_energy_and_motion": "As 44%, O 39%, Ca 15%; shifts AsO₄ groups"}, {"frequency_cm-1": 152, "symmetry": "Bg", "area_percent_of_strongest": 8, "kinetic_energy_and_motion": "O 43%, Ca 34%, As 21%"}, {"frequency_cm-1": 185, "symmetry": "Bg", "area_percent_of_strongest": "<1", "kinetic_energy_and_motion": "O 57%, As 26%, Ca 16%"}, {"frequency_cm-1": 216, "symmetry": "Bg", "area_percent_of_strongest": "<1", "kinetic_energy_and_motion": "F 67%, As 22%"}, {"frequency_cm-1": 240, "symmetry": "Bg", "area_percent_of_strongest": 2, "kinetic_energy_and_motion": "Ca 64%, As 22%"}, {"frequency_cm-1": 243, "symmetry": "Ag", "area_percent_of_strongest": 3, "kinetic_energy_and_motion": "Ca 41%, O 27%, As 17%"}, {"frequency_cm-1": 260, "symmetry": "Ag", "area_percent_of_strongest": 8, "kinetic_energy_and_motion": "O 72%, Ca 23%; turns AsO₄ groups"}, {"frequency_cm-1": 264, "symmetry": "Bg", "area_percent_of_strongest": "<1", "kinetic_energy_and_motion": "O 95%; turns AsO₄ groups"}, {"frequency_cm-1": 329, "symmetry": "Ag", "area_percent_of_strongest": 25, "kinetic_energy_and_motion": "O 69%, F 23%; bends AsO₄ groups"}, {"frequency_cm-1": 363, "symmetry": "Ag", "area_percent_of_strongest": 13, "kinetic_energy_and_motion": "O 71%, F 22%; bends AsO₄ groups"}, {"frequency_cm-1": 388, "symmetry": "Ag", "area_percent_of_strongest": 10, "kinetic_energy_and_motion": "O 69%, F 27%; bends AsO₄ groups"}, {"frequency_cm-1": 435, "symmetry": "Bg", "area_percent_of_strongest": 4, "kinetic_energy_and_motion": "O 65%, F 27%; bends AsO₄ groups"}, {"frequency_cm-1": 457, "symmetry": "Bg", "area_percent_of_strongest": 5, "kinetic_energy_and_motion": "O 72%, As 19%; bends AsO₄ groups"}, {"frequency_cm-1": 462, "symmetry": "Ag", "area_percent_of_strongest": 8, "kinetic_energy_and_motion": "O 74%, As 17%; bends AsO₄ groups"}, {"frequency_cm-1": 498, "symmetry": "Bg", "area_percent_of_strongest": 3, "kinetic_energy_and_motion": "F 68%, O 30%; stretches Mg–F"}, {"frequency_cm-1": 803, "symmetry": "Bg", "area_percent_of_strongest": 7, "kinetic_energy_and_motion": "O 81%, As 19%; stretches As–O antisymmetrically"}, {"frequency_cm-1": 814, "symmetry": "Ag", "area_percent_of_strongest": 29, "kinetic_energy_and_motion": "O 83%, As 17%; stretches As–O antisymmetrically"}, {"frequency_cm-1": 844, "symmetry": "Ag", "area_percent_of_strongest": 100, "kinetic_energy_and_motion": "O 97%; stretches As–O"}, {"frequency_cm-1": 863, "symmetry": "Bg", "area_percent_of_strongest": 12, "kinetic_energy_and_motion": "O 79%, As 19%; stretches As–O antisymmetrically"}], "optical_modes_by_where_symmetry_allows_them": {"Raman": "9Ag + 12Bg", "infrared": "11Au + 13Bu"}, "mean_electronic_permittivity": 2.81}, "structure": {"cell": {"a": 6.698, "b": 8.944, "c": 7.066, "beta": 113.42}, "sites": [["Ca", "4e", 0, 0.3322, 0.25], ["Mg", "4a", 0, 0, 0], ["As", "4e", 0, 0.6787, 0.25], ["O", "8f", 0.1133, 0.2151, 0.6203], ["O", "8f", 0.179, 0.438, 0.9231], ["F", "4e", 0, 0.0818, 0.25]], "relaxed_in": "r²SCAN", "starting_structure": "a measured one from the Crystallography Open Database"}, "ground_state": {"method": "r²SCAN", "program": "dft", "energy_above_hull_meV_per_atom": 0, "magnetic_order": "none"}, "notes_on_the_results": {"notes": ["In the vibration at 844 cm⁻¹, with the largest move of an atom taken as 0.1 Å, the first-order changes of length include +0.04 to +0.11 Å for As–O (1.69 Å long), −0.08 to −0.03 Å for Mg–O (2.07 to 2.12 Å long, and changing most at 2.07) and −0.02 to 0.00 Å for Ca–O (2.42 to 2.63 Å long, and changing most at 2.42).", "For the three strongest lines, the sites with at least 15% of the kinetic energy are: O2 (80%) and O1 (17%) in the Ag line at 844 cm⁻¹; O1 (73%) and As (17%) in the Ag line at 814 cm⁻¹; O1 (41%), O2 (27%) and F (23%) in the Ag line at 329 cm⁻¹. An element's sites are numbered in the structure's order.", "A separate calculation of its harmonic spectrum, by frozen waves, found no imaginary mode at its own wavevectors."]}, "run_times": {"this_property": ["r²SCAN DFPT Γ-point phonons, permittivity and Born charges with their ground state (16 atoms, 48 k-points, further k-points of its own for the field's response): 23 s on 16 vCPUs (AMD EPYC).", "r²SCAN DFPT Raman tensors and χ⁽²⁾ with their ground state (16 atoms, 3×3×3 k-mesh, 48-point k-mesh for the density and further k-points of its own for the field's response): 50 s on 16 vCPUs (AMD EPYC).", "Together these used 19 vCPU-minutes."]}}